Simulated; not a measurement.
{"formula": "BaSm2PtO5", "space_group": "P4/mbm", "property": "point defect", "of": {"defect": "La on Ba's site"}, "method": {"name": "HSE06 supercell at one k-point, with the atoms held where r²SCAN left them after a search in PBEsol, and corrected for its size", "program": "VASP 6.6.1, with our DFT code for the band gap and the permittivities, and pydefect 0.10.1 for the correction"}, "notes": ["Charges from +1 to −1 were calculated, in a supercell of 72 atoms whose images lie 11.1 Å apart. There, at one mean-value k-point, away from Γ, VASP relaxed twelve defect structures with PBEsol, and then, with r²SCAN, the best at each charge that the defect held. A relaxation stops, often at its first step in the second functional, once it is predicted to gain under 4 meV more in the first or 8 meV in the second, and that gain is counted. One that runs out of steps may have up to 50 meV left. The size correction (after Kumagai and Oba) uses a static permittivity of 23 to 24 by axis.", "Where La has a partly filled d or f shell, its levels are less sure, since its structures and spins come from semilocal functionals, and a hybrid too can misplace such a shell.", "This La has its usual valence at a charge of +1, so at −1 the last electrons may be trapped on the host's atoms beside it. Only the nearest neighbours are listed, so longer bonds may be left out.", "In such a compound of Pt, HSE06's gap may be too wide as well as too narrow, and the levels' depths err with it.", "The remaining notes are on the crystal's structure and ground state.", "Sm is calculated as trivalent, with its 4f electrons held in the core, so their moment and levels are left out. Its PAW file is pslibrary's, regenerated with an added f projector that was set by agreement with VASP.", "Sm's empty 4f level may really lie below the conduction band, and narrow the gap.", "The gap in r²SCAN is usually too narrow, unless a real 4f level lies inside it.", "With spin–orbit coupling a gap in r²SCAN is usually too narrow, so it needn't be nearer the real one than the gap without.", "The ground state's values with spin–orbit coupling are our DFT code's without it, plus the changes that VASP finds in r²SCAN, since our DFT code can't add it with our PAW files that hold 4f electrons in the core."], "caution": "The crystal's structure or ground state is in some doubt; see the notes after the results.", "values": {"host_band_gap_eV": 3.9, "stable_charges": [1, -1], "transition_levels": [{"charges": "+1/-1", "above_valence_band_eV": 2.89, "below_conduction_band_eV": 1.01}]}, "structure": {"cell": {"a": 6.683, "c": 5.915}, "sites": [["Ba", "2a", 0, 0, 0], ["Sm", "4h", 0.1734, 0.6734, 0.5], ["Pt", "2d", 0, 0.5, 0], ["O", "2b", 0, 0, 0.5], ["O", "8k", 0.3603, 0.8603, 0.256]], "relaxed_in": "r²SCAN", "starting_structure": "a measured one from the Crystallography Open Database"}, "ground_state": {"method": "r²SCAN", "program": "our DFT code", "energy_above_hull_meV_per_atom": 0, "magnetic_order_without_4f_moments": "none"}, "notes_on_the_results": {"notes": ["VASP then ran HSE06 on three of the defect's structures and on the perfect cell, with the atoms held. Those are the states that were stable in r²SCAN or might become so, with any other spin that lay lowest in PBEsol but that neither of the two could hold, and the hybrid hasn't tested any other charge. The valence-band top is the perfect cell's highest level, moved by r²SCAN's step from its k-point to the true top, and the gap of 3.9 eV is HSE06's by our DFT code. These values leave out spin–orbit coupling, which narrows the ground state's gap by 0.14 eV. The 4f electrons of Sm are held in the core, so any band edge, level or trapping that they would bring is left out.", "As the Fermi level rises through the gap, the defect's charge goes from +1 to −1. (+1/−1) lies 2.89 eV above the valence-band top and 1.01 eV below the conduction-band bottom. It takes more than one electron at once (negative U), and there the charge 0 lies 0.57 eV higher.", "Counting from the valence-band top, the study from r²SCAN's energies, in the same gap, has (+1/0) at 2.94 eV; (0/−1) at 3.04 eV. That study's energy at a charge of 0 isn't plain r²SCAN's, whose self-interaction tends to spread a carrier. The trapped electron's energy is taken from its orbital, as calculated in the same structure without that carrier.", "At a charge of +1, it has 5 O at 2.43 to 2.55 Å and 4 Pt at 3.32 Å, where Ba had 10 O at 2.96 to 2.99 Å and 4 Pt at 3.34 Å (of which 5 O are now 3.27 to 3.46 Å away), and lies 0.4 Å off the site. At a charge of −1, it has 7 O at 2.27 to 3.12 Å and 2 Pt at 3.27 to 3.35 Å, where Ba had 10 O at 2.96 to 2.99 Å and 4 Pt at 3.34 Å (of which 2 Pt are now 3.73 Å away and 3 O are now 3.17 to 3.47 Å away), and lies 0.5 Å off the site, and one Pt atom has moved 1.1 Å away from the defect's site.", "With self-interaction taken out, the study in r²SCAN traps an electron 0.96 eV from the conduction-band bottom, at a charge of 0. Methods can differ by half an eV or more on such a carrier, even on one structure.", "The remaining notes are on the crystal's structure and ground state.", "The ground state's band edges weren't searched for again with spin–orbit coupling, so its gap with that may be too wide."], "on_the_method": {"known_error": "Twenty donors' levels were 0.13 eV from measured ones on average, but the eight deeper than 0.1 eV were 0.3 off and the worst 1.2."}}, "run_times": {"this_property": ["Our DFT code, r²SCAN single point (18 atoms, 36 k-points): 8 s on 4 vCPUs (AMD EPYC).", "Our DFT code, HSE06 single point with band energies (18 atoms, 36 k-points, bands at 3 k-points): 2.1 min on 16 vCPUs (AMD EPYC).", "Our DFT code, r²SCAN single point with band energies (18 atoms, 5×5×5 k-mesh, bands at 4 k-points): 15 s on 4 vCPUs (AMD EPYC).", "Our DFT code, r²SCAN DFPT Γ-point phonons, permittivity and Born charges with their ground state (18 atoms, 36 k-points, 128-point k-mesh for the field's response in a reduced basis): 4.1 min on 16 vCPUs (AMD EPYC).", "pydefect, finite-size charge corrections, 19 runs: 2 to 3 s each on 4 vCPUs, summing to 45 s.", "Its runs, timed or not, include those on the perfect crystal, and the semilocal search for the defect's structures."]}}